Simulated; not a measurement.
{"formula": "NpAm4O10", "space_group": "I4/mmm", "property": "Bader charges", "method": {"name": "r²SCAN, with Bader's analysis of the density", "program": "our DFT code", "known_error": "In our tests on over 100 crystals, our DFT code's and VASP's mean charges of an element differed by 0.01 e in the median, and by about 0.3 e at most, in perchlorates, where our DFT code's match a calculation with all the electrons."}, "notes": ["A Bader charge is not an oxidation state: in a salt it's usually smaller, and in an alloy it also counts how the atoms share the space.", "Our own script averages the atoms' charges, and gives any maximum of the density on a bond between two like atoms of a non-metal or metalloid to those atoms.", "Electrons between the atoms, as in an electride, count as an atom's unless the density has a maximum there.", "The values leave out spin–orbit coupling.", "The remaining notes are on the crystal's structure and ground state.", "Nearly all the compounds of Am from which the hull is built are copies of like elements' compounds, so a missing competing phase is likelier than usual.", "A partly filled 5f shell has several states in r²SCAN, and a calculation can end in one that is up to 0.1 eV per atom above the lowest, with another gap and another ranking of the magnetic orders. In our tests against measurement, r²SCAN bound trivalent americium too weakly, by about 0.8 eV for each Am atom, and tetravalent by 0.4. So it can make americium divalent where it really isn't.", "The ground state's moments on neptunium and americium are the spins alone, without the orbital moments that spin–orbit coupling brings. The real moments on neptunium and americium, and their order, may be quite different, or they may vanish.", "r²SCAN can give a metal moments that are too large, or that the real one lacks, and can choose the wrong order."], "structure": {"cell": {"a": 3.804, "c": 26.988}, "sites": [["Np", "2a", 0, 0, 0], ["Am", "4e", 0, 0, 0.2002], ["Am", "4e", 0, 0, 0.3992], ["O", "4d", 0, 0.5, 0.25], ["O", "8g", 0, 0.5, 0.0481], ["O", "8g", 0, 0.5, 0.1501]], "relaxed_in": "r²SCAN", "starting_structure": "a guess, made by putting other elements into another crystal's structure, with its cell estimated from like compounds, by learned potentials and a fit to DFT's volumes"}, "values": {"mean_charges_e": {"Np": 2.63, "Am": 2.33, "O": -1.19}, "mean_basin_volumes_Å3": {"Np": 14.9, "Am": 15.2, "O": 11.9}}, "ground_state": {"method": "r²SCAN", "program": "our DFT code", "energy_above_hull_meV_per_atom": 13, "magnetic_order": "ferromagnetic"}, "notes_on_the_results": {"notes": ["The remaining notes are on the crystal's structure and ground state.", "The crystal lies 13 meV per atom above another structure of this formula, one built by analogy in space group C2/m.", "r²SCAN puts the filled 5f levels of neptunium and americium too high and the empty ones too low, which can close a gap, and then makes its magnetic order unreliable. Such salts are usually insulators, so the real crystal may well have a gap.", "Spin–orbit coupling takes the ground state's density of states at the Fermi level from 0.62 to 0.75 per eV per atom."]}, "run_times": {"this_property": ["Our DFT code, r²SCAN single point with Bader charges (15 atoms, 484 k-points, spin-polarised): 86 s on 16 vCPUs (Intel Xeon)."]}}